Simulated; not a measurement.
{"formula": "ScNbO4", "space_group": "P2/c", "property": "point defect", "of": {"defect": "N on O's site", "site": ["O", "4g", 0.2815, 0.3937, 0.0621]}, "method": {"name": "r²SCAN supercell at one k-point, searched from several starting structures in PBEsol, relaxed in VASP, given its energies by single points in our DFT code, corrected for its size, and set against HSE06's band edges, with VASP's changes of energy in a larger supercell of 240 atoms", "program": "VASP 6.6.1 for the supercells' structures, with our DFT code for their energies, our DFT code for the band edges and the permittivity, and pydefect 0.10.1 for the correction", "known_error": "Twenty-four acceptors' levels were 0.26 eV from measured ones on average, and mostly too deep; formation energies were 0.5 eV off for Schottky and Frenkel pairs, nearly all in halides, and a like calculation of neutral oxygen vacancies was 0.8 eV off; those tests had no larger supercell, with which 21 acceptors' error fell from 0.22 to 0.16 eV. All those tests but the oxygen vacancies' had VASP's energies for the supercells, and not our DFT code's. The cells weren't relaxed again in our DFT code, which would usually change the energies only slightly. A capture's relaxation and emission peak are more sensitive to that."}, "notes": ["The remaining notes are on the crystal's structure and ground state.", "In a wide-gap oxide of Ti, V, Nb, Ta, Mo or W, the gap in r²SCAN is typically 0 to 15% below the measured edge of absorption, by our tests."], "caution": "Some of these results are doubtful; see the notes after them.", "values": {"host_band_gap_eV": 5.13, "stable_charges": [3, 0, -1], "further_charges_may_be_stable": true, "transition_levels": [{"charges": "+3/0", "above_valence_band_eV": 1.9, "below_conduction_band_eV": 3.23}, {"charges": "0/-1", "above_valence_band_eV": 2.06, "below_conduction_band_eV": 3.07}], "formation_energy_with_fermi_level_at_valence_band_top_eV": {"+3": -2.94, "+2": -0.8, "+1": 0.92, "0": 2.75, "-1": 4.81}, "formation_energy_with_fermi_level_in_mid_gap_eV": 2.24, "growth_for_these_energies": {"favours_the_defect": "most", "chemical_potentials_from_elements_at_0_K_eV": {"N": -1.03, "O": -3.55}, "in_equilibrium_with": ["N₂ gas at 1000 K and 1 bar", "solid NbN from the Materials Project", "solid Sc₂O₃ from the Materials Project"]}, "unpaired_electrons": {"+3": 0, "0": 1, "-1": 0}, "capture_of_a_carrier": {"charge_before": 0, "captures": "electron", "zero_phonon_line_eV": 3.07, "relaxation_energy_eV": null, "mean_phonon_energy_meV": null, "huang_rhys_factor": null, "classical_barrier_to_nonradiative_capture_eV": null, "emission_peak_if_radiative_eV": null, "emission_width_at_300_K_eV": null}}, "structure": {"cell": {"a": 4.821, "b": 5.689, "c": 5.093, "beta": 91.08}, "sites": [["Sc", "2e", 0, 0.1824, 0.25], ["Nb", "2f", 0.5, 0.6838, 0.25], ["O", "4g", 0.236, 0.1144, 0.5928], ["O", "4g", 0.2815, 0.3937, 0.0621]], "relaxed_in": "r²SCAN", "starting_structure": "a calculated one from the Materials Project"}, "ground_state": {"method": "r²SCAN", "program": "our DFT code", "energy_above_hull_meV_per_atom": 0, "magnetic_order": "none"}, "notes_on_the_results": {"notes": ["Charges from +3 to −1 were calculated, in a supercell of 96 atoms whose images lie 11.2 Å apart. There, at one mean-value k-point, away from Γ, VASP relaxed 78 defect structures with PBEsol, and then, with r²SCAN, the best at each charge that the defect held. A relaxation stops, often at its first step in the second functional, once it is predicted to gain under 4 meV more in the first or 8 meV in the second, and that gain is counted. One that runs out of steps may have up to 50 meV left. The size correction (after Kumagai and Oba) uses a static permittivity of 19 to 32 by axis. Each of two sites of O had its own search through the charges. The numbers here are for the site O2, on which the defect costs least in r²SCAN, to within 0.05 eV, at a charge of 0.", "Aligned by the mean electrostatic potential, HSE06's valence-band top lies 0.71 eV below r²SCAN's, and its conduction-band bottom 0.47 eV above r²SCAN's, whose gap is 3.95 eV with the supercell's settings. Unless it is said below, a deep level stays put while those edges move, so its depth changes by that edge's shift.", "The formation energies and levels are from single points in our DFT code with r²SCAN, at the same k-point, on the structures that VASP relaxed: the perfect cell's and the defect's at charges of +3, +2, +1, 0 and −1. The elements' energies are our DFT code's too, as the chemical potentials are. The structures, the spins, the orbitals that decide which states count, the changes in the larger supercell and the relaxation that follows a capture are VASP's. So are r²SCAN's own gap and band edges above, and the energy by which the perfect crystal traps a carrier, which therefore compares only roughly with the energies here. Any other structure's energy is VASP's, plus the two codes' difference at the nearest of those charges.", "With r²SCAN, VASP also relaxed the states that are stable or nearly so in a larger supercell, of 240 atoms whose images lie 15.4 Å apart, and corrected them likewise. That changed their energies by −0.04 eV at +3, −0.02 eV at +2, −0.01 eV at +1, 0.00 eV at 0 and +0.02 eV at −1. The results include those changes, while the structures, the relaxation that follows a capture and any other state's energy are the first cell's. Counting from the valence-band top, the first cell alone gave (+3/0) at 1.88 eV; (0/−1) at 2.04 eV.", "The level (+3/0) takes more than one electron at once (negative U), and there the charge +2 lies 0.25 eV higher and +1 lies 0.07 eV higher.", "At a charge of −1, it has 2 Nb at 1.92 to 2.05 Å and 1 Sc at 2.08 Å, where O had 2 Nb at 1.97 to 2.17 Å and 1 Sc at 2.06 Å. At a charge of 0, with one unpaired electron and 67% of the atoms' spin on one N, it has 2 Nb at 2.05 to 2.16 Å and 1 Sc at 2.13 Å, where O had 2 Nb at 1.97 to 2.17 Å and 1 Sc at 2.06 Å. At a charge of +3, it has 2 O at 1.42 to 1.46 Å and 2 Nb at 2.11 to 2.27 Å, where O had 2 Nb at 1.97 to 2.17 Å and 1 Sc at 2.06 Å (of which 1 Sc is now 3.71 Å away), and lies 1.4 Å off the site, and one Nb atom has moved 0.8 Å away from the defect's site.", "At a charge of +1 it or the atoms near it can rearrange, but the best such structure that was found misses being stable by 0.07 eV where it comes nearest: it has 1 O at 1.49 Å, 2 Nb at 2.15 Å and 1 Sc at 2.22 Å, where O had 2 Nb at 1.97 to 2.17 Å and 1 Sc at 2.06 Å, and lies 0.7 Å off the site, and one O atom has moved 0.7 Å towards the defect's site.", "At a charge of 0 the defect can capture an electron from the conduction-band bottom, which frees 3.07 eV. The energy that the atoms then give to phonons is too sensitive to the small forces that were left on the initial structure, so it isn't given, and nor is what follows from it. Any error in HSE06's gap passes into these energies. The electron is taken from its band's edge, though by this method it first traps itself in this crystal, by 0.40 eV, which would lower the zero-phonon line by as much.", "The levels on the other site are only for information, and are from r²SCAN's energies in the first supercell, counted from HSE06's valence-band top. On O1 it costs 0.10 eV more in mid-gap, and has (+3/0) at 1.97 eV; (0/−1) at 2.04 eV.", "N₂ and O₂ are taken as no richer than at 1000 K and 1 bar, and all else is at 0 K. With the Fermi level less than 0.98 eV above the valence-band top, or less than 0.32 eV below the conduction-band bottom, its energy is below zero, so it would form until it had pushed the Fermi level back.", "No charge more positive than +3 was calculated, though it may reach one, so a level may be missing, and the formation energy too high. Only the nearest neighbours are listed, so longer bonds may be left out. An element's sites are numbered in the order in which the structure lists them. In such a compound of Nb, HSE06's gap may be too wide as well as too narrow, and the levels' depths err with it. The edges' error also passes into the formation energies of charged states, and of those with a shallow or localised carrier."]}, "run_times": {"this_property": ["Our DFT code, r²SCAN single point, 7 runs: from 7 s (12 atoms, 72 k-points) to 4.8 min (96 atoms, 1 k-point, spin-polarised) on 4 vCPUs, summing to 9.7 min.", "Our DFT code, HSE06 single point with band energies (12 atoms, 40 k-points, bands at 12 k-points): 70 s on 16 vCPUs (AMD EPYC).", "Our DFT code, r²SCAN single point with band energies (12 atoms, 144 k-points, bands at 4 k-points): 11 s on 4 vCPUs (AMD EPYC).", "Our DFT code, r²SCAN DFPT Γ-point phonons, permittivity and Born charges with their ground state (12 atoms, 72 k-points, further k-points of its own for the field's response): 17 s on 16 vCPUs (AMD EPYC).", "pydefect, finite-size charge corrections, 86 runs: 2 to 4 s each on 4 vCPUs, summing to 3.2 min.", "Its runs, timed or not, include those on the perfect crystal, and any on an element, but not those behind its hull of competing phases."]}}